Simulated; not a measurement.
{"series": "On fluorinated monoclinic ZrO₂(-111), with 18.0 F per nm², one Zr atom takes one OCH₃ after another", "what_changes": "their number", "about": "These values are gathered from the members' own records, and the series may have further members that aren't given here. A pair of members is compared in the methods that have both. The methods disagree on it if two put it in opposite orders, each by more than any stated margin, and it's otherwise too close to tell if one is within that margin. Signs are counted likewise. A percentage is null where the mean size is within the margin. Agreement between methods doesn't show that they're right.", "quantities": [{"quantity": "the energy to take up the last ligand from its acid, in eV", "methods_and_checks": ["A model of a step in thermal atomic layer etching. Materials and reagents are varied systematically, so this pair needn't be a known or workable etch. Each value is the energy of its equation's right side less the left, so a large positive one is a very unfavourable step. What isn't in square brackets is a gas. Each gas is the one written molecule, though some would condense or form dimers, as those of Al and Ga do strongly. Plane-wave PAW DFT, with no zero-point terms. Learned potentials proposed the structures, r²SCAN+rVV10 converged them, and any other method is a single point on those. RPBE has no dispersion term, so can put a state that dispersion binds, as it does a large adsorbed molecule, far too high. This sort missed our check against the temperatures at which chlorosilanes and TiCl₄ begin to etch fluoride powders, which tests only an order. Over 17 cases, the energy of an atom's whole removal from one flat face in r²SCAN+rVV10 put 28 of 38 like pairs (74%) in the measured order, where the mark was 75% and chance gives 50%. Those cases rest on seven slabs, and no other ligand or sort of surface was tested. With two or more ligands on the atom, one search alone can miss a far lower form. "], "members": [{"member": "1", "note": "[surface] + CH₃OH → [Zr with 1 OCH₃] + HF. It starts from a rebuilt surface, 0.85 eV below the prepared one in r²SCAN+rVV10, in which the Zr atom has already come out onto the surface, 6.4 Å from its site, and has 6 F as neighbours. An O and an F have also traded sites 8 Å from that atom, which gives 0.2 eV of that gain. With 1 OCH₃, 1 of the surface's own O has changed site. That state's energy includes this, on which the methods can differ much. With 1 OCH₃, the Zr atom has sunk back towards the slab, which undoes part of the rebuilding. The whole face can rebuild to a lower form. Its own record lists a doubt.", "r²SCAN+rVV10": -0.13, "HSE06-D3(BJ)": 0.09, "rev-vdW-DF2": 0.36, "RPBE": 2.57, "ωB97M-V": -0.13}, {"member": "2", "note": "[Zr with 1 OCH₃] + CH₃OH → [Zr with 2 OCH₃] + HF. It starts from a rebuilt surface, 0.85 eV below the prepared one in r²SCAN+rVV10, in which the Zr atom has already come out onto the surface, 6.4 Å from its site, and has 6 F as neighbours. An O and an F have also traded sites 8 Å from that atom, which gives 0.2 eV of that gain. With 1 OCH₃, 1 of the surface's own O has changed site. That state's energy includes this, on which the methods can differ much. With 1 OCH₃, the Zr atom has sunk back towards the slab, which undoes part of the rebuilding. With 2 OCH₃, 1 of the surface's own O has changed site. That state's energy includes this, on which the methods can differ much. With 2 OCH₃, the Zr atom has sunk back towards the slab, which undoes part of the rebuilding. The whole face can rebuild to a lower form. Its own record lists a doubt.", "r²SCAN+rVV10": -0.01, "HSE06-D3(BJ)": -0.08, "rev-vdW-DF2": -0.02, "RPBE": 0.5, "ωB97M-V": -0.07}, {"member": "3", "note": "[Zr with 2 OCH₃] + CH₃OH → [Zr with 3 OCH₃] + HF. It starts from a rebuilt surface, 0.85 eV below the prepared one in r²SCAN+rVV10, in which the Zr atom has already come out onto the surface, 6.4 Å from its site, and has 6 F as neighbours. An O and an F have also traded sites 8 Å from that atom, which gives 0.2 eV of that gain. With 2 OCH₃, 1 of the surface's own O has changed site. That state's energy includes this, on which the methods can differ much. With 2 OCH₃, the Zr atom has sunk back towards the slab, which undoes part of the rebuilding. With 3 OCH₃, 1 of the surface's own O has changed site. That state's energy includes this, on which the methods can differ much. With 3 OCH₃, the Zr atom has sunk back towards the slab, which undoes part of the rebuilding. The whole face can rebuild to a lower form. Its own record lists a doubt.", "r²SCAN+rVV10": 0.26, "ωB97M-V": 0.18}, {"member": "4", "note": "[Zr with 3 OCH₃] + CH₃OH → [Zr with 4 OCH₃] + HF. It starts from a rebuilt surface, 0.85 eV below the prepared one in r²SCAN+rVV10, in which the Zr atom has already come out onto the surface, 6.4 Å from its site, and has 6 F as neighbours. An O and an F have also traded sites 8 Å from that atom, which gives 0.2 eV of that gain. With 3 OCH₃, 1 of the surface's own O has changed site. That state's energy includes this, on which the methods can differ much. With 3 OCH₃, the Zr atom has sunk back towards the slab, which undoes part of the rebuilding. With 4 OCH₃, 1 of the surface's own O has changed site. That state's energy includes this, on which the methods can differ much. With 4 OCH₃, the Zr atom has moved 6.5 Å from its place in the rebuilt surface. The whole face can rebuild to a lower form. Its own record lists a doubt.", "r²SCAN+rVV10": 0.42, "HSE06-D3(BJ)": 0.06, "rev-vdW-DF2": 0.0, "ωB97M-V": 0.33}]}, {"quantity": "the energy for the atom to leave with its ligands, in eV", "methods_and_checks": ["A model of a step in thermal atomic layer etching. Materials and reagents are varied systematically, so this pair needn't be a known or workable etch. Each value is the energy of its equation's right side less the left, so a large positive one is a very unfavourable step. What isn't in square brackets is a gas. Each gas is the one written molecule, though some would condense or form dimers, as those of Al and Ga do strongly. Plane-wave PAW DFT, with no zero-point terms. Learned potentials proposed the structures, r²SCAN+rVV10 converged them, and any other method is a single point on those. RPBE has no dispersion term, so can put a state that dispersion binds, as it does a large adsorbed molecule, far too high. This sort missed our check against the temperatures at which chlorosilanes and TiCl₄ begin to etch fluoride powders, which tests only an order. Over 17 cases, the energy of an atom's whole removal from one flat face in r²SCAN+rVV10 put 28 of 38 like pairs (74%) in the measured order, where the mark was 75% and chance gives 50%. Those cases rest on seven slabs, and no other ligand or sort of surface was tested. With two or more ligands on the atom, one search alone can miss a far lower form. "], "members": [{"member": "1", "note": "[Zr with 1 OCH₃] → [vacancy] + ZrF₃(OCH₃). It starts from a rebuilt surface, 0.85 eV below the prepared one in r²SCAN+rVV10, in which the Zr atom has already come out onto the surface, 6.4 Å from its site, and has 6 F as neighbours. An O and an F have also traded sites 8 Å from that atom, which gives 0.2 eV of that gain. With 1 OCH₃, 1 of the surface's own O has changed site. That state's energy includes this, on which the methods can differ much. With 1 OCH₃, the Zr atom has sunk back towards the slab, which undoes part of the rebuilding. The whole face can rebuild to a lower form. Its own record lists a doubt.", "r²SCAN+rVV10": 3.16, "HSE06-D3(BJ)": 2.69, "rev-vdW-DF2": 2.08, "RPBE": -1.26, "ωB97M-V": 3.19}, {"member": "2", "note": "[Zr with 2 OCH₃] → [vacancy] + ZrF₂(OCH₃)₂. It starts from a rebuilt surface, 0.85 eV below the prepared one in r²SCAN+rVV10, in which the Zr atom has already come out onto the surface, 6.4 Å from its site, and has 6 F as neighbours. An O and an F have also traded sites 8 Å from that atom, which gives 0.2 eV of that gain. With 2 OCH₃, 1 of the surface's own O has changed site. That state's energy includes this, on which the methods can differ much. With 2 OCH₃, the Zr atom has sunk back towards the slab, which undoes part of the rebuilding. The whole face can rebuild to a lower form. Its own record lists a doubt.", "r²SCAN+rVV10": 3.63, "HSE06-D3(BJ)": 3.18, "rev-vdW-DF2": 2.52, "RPBE": -1.26, "ωB97M-V": 3.7}, {"member": "3", "note": "[Zr with 3 OCH₃] → [vacancy] + ZrF(OCH₃)₃. It starts from a rebuilt surface, 0.85 eV below the prepared one in r²SCAN+rVV10, in which the Zr atom has already come out onto the surface, 6.4 Å from its site, and has 6 F as neighbours. An O and an F have also traded sites 8 Å from that atom, which gives 0.2 eV of that gain. With 3 OCH₃, 1 of the surface's own O has changed site. That state's energy includes this, on which the methods can differ much. With 3 OCH₃, the Zr atom has sunk back towards the slab, which undoes part of the rebuilding. The whole face can rebuild to a lower form. Its own record lists a doubt.", "r²SCAN+rVV10": 3.9, "HSE06-D3(BJ)": 3.45, "rev-vdW-DF2": 2.76, "ωB97M-V": 4.02}, {"member": "4", "note": "[Zr with 4 OCH₃] → [vacancy] + Zr(OCH₃)₄. It starts from a rebuilt surface, 0.85 eV below the prepared one in r²SCAN+rVV10, in which the Zr atom has already come out onto the surface, 6.4 Å from its site, and has 6 F as neighbours. An O and an F have also traded sites 8 Å from that atom, which gives 0.2 eV of that gain. With 4 OCH₃, 1 of the surface's own O has changed site. That state's energy includes this, on which the methods can differ much. With 4 OCH₃, the Zr atom has moved 6.5 Å from its place in the rebuilt surface. The whole face can rebuild to a lower form. Its own record lists a doubt.", "r²SCAN+rVV10": 4.06, "HSE06-D3(BJ)": 3.91, "rev-vdW-DF2": 3.31, "RPBE": 0.18, "ωB97M-V": 4.24}]}, {"quantity": "the energy of the whole removal from this site, in eV", "methods_and_checks": ["A model of a step in thermal atomic layer etching. Materials and reagents are varied systematically, so this pair needn't be a known or workable etch. Each value is the energy of its equation's right side less the left, so a large positive one is a very unfavourable step. What isn't in square brackets is a gas. Each gas is the one written molecule, though some would condense or form dimers, as those of Al and Ga do strongly. Plane-wave PAW DFT, with no zero-point terms. Learned potentials proposed the structures, r²SCAN+rVV10 converged them, and any other method is a single point on those. RPBE has no dispersion term, so can put a state that dispersion binds, as it does a large adsorbed molecule, far too high. This sort missed our check against the temperatures at which chlorosilanes and TiCl₄ begin to etch fluoride powders, which tests only an order. Over 17 cases, the energy of an atom's whole removal from one flat face in r²SCAN+rVV10 put 28 of 38 like pairs (74%) in the measured order, where the mark was 75% and chance gives 50%. Those cases rest on seven slabs, and no other ligand or sort of surface was tested. With two or more ligands on the atom, one search alone can miss a far lower form. "], "members": [{"member": "1", "note": "[surface] + CH₃OH → [vacancy] + ZrF₃(OCH₃) + HF. It starts from a rebuilt surface, 0.85 eV below the prepared one in r²SCAN+rVV10, in which the Zr atom has already come out onto the surface, 6.4 Å from its site, and has 6 F as neighbours. An O and an F have also traded sites 8 Å from that atom, which gives 0.2 eV of that gain. The whole face can rebuild to a lower form. Its own record lists a doubt.", "r²SCAN+rVV10": 3.04, "HSE06-D3(BJ)": 2.79, "rev-vdW-DF2": 2.44, "RPBE": 1.31, "ωB97M-V": 3.06}, {"member": "2", "note": "[surface] + 2 CH₃OH → [vacancy] + ZrF₂(OCH₃)₂ + 2 HF. It starts from a rebuilt surface, 0.85 eV below the prepared one in r²SCAN+rVV10, in which the Zr atom has already come out onto the surface, 6.4 Å from its site, and has 6 F as neighbours. An O and an F have also traded sites 8 Å from that atom, which gives 0.2 eV of that gain. The whole face can rebuild to a lower form. Its own record lists a doubt.", "r²SCAN+rVV10": 3.49, "HSE06-D3(BJ)": 3.19, "rev-vdW-DF2": 2.86, "RPBE": 1.81, "ωB97M-V": 3.49}, {"member": "3", "note": "[surface] + 3 CH₃OH → [vacancy] + ZrF(OCH₃)₃ + 3 HF. It starts from a rebuilt surface, 0.85 eV below the prepared one in r²SCAN+rVV10, in which the Zr atom has already come out onto the surface, 6.4 Å from its site, and has 6 F as neighbours. An O and an F have also traded sites 8 Å from that atom, which gives 0.2 eV of that gain. The whole face can rebuild to a lower form. Its own record lists a doubt.", "r²SCAN+rVV10": 4.01, "HSE06-D3(BJ)": 3.67, "rev-vdW-DF2": 3.36, "RPBE": 2.38, "ωB97M-V": 3.99}, {"member": "4", "note": "[surface] + 4 CH₃OH → [vacancy] + Zr(OCH₃)₄ + 4 HF. It starts from a rebuilt surface, 0.85 eV below the prepared one in r²SCAN+rVV10, in which the Zr atom has already come out onto the surface, 6.4 Å from its site, and has 6 F as neighbours. An O and an F have also traded sites 8 Å from that atom, which gives 0.2 eV of that gain. The whole face can rebuild to a lower form. Its own record lists a doubt.", "r²SCAN+rVV10": 4.59, "HSE06-D3(BJ)": 4.2, "rev-vdW-DF2": 3.91, "RPBE": 3.02, "ωB97M-V": 4.55}], "agreement": {"margin": 0.03, "all methods but RPBE": {"on_each_member's_sign": {"agree": 4, "disagree": 0}, "on_each_pair's_order": {"agree": 6, "disagree": 0}}, "all methods": {"on_each_member's_sign": {"agree": 4, "disagree": 0}, "on_each_pair's_order": {"agree": 6, "disagree": 0}}, "HSE06-D3(BJ) against r²SCAN+rVV10": {"on_each_member's_sign": {"agree": 4, "disagree": 0}, "on_each_pair's_order": {"agree": 6, "disagree": 0}, "mean_difference": -0.32, "mean_absolute_difference_as_percent_of_the_mean_size": 8.5, "mean_absolute_difference_in_changes_between_members_as_percent_of_their_mean_size": 8.9}, "rev-vdW-DF2 against r²SCAN+rVV10": {"on_each_member's_sign": {"agree": 4, "disagree": 0}, "on_each_pair's_order": {"agree": 6, "disagree": 0}, "mean_difference": -0.64, "mean_absolute_difference_as_percent_of_the_mean_size": 16.9, "mean_absolute_difference_in_changes_between_members_as_percent_of_their_mean_size": 5.0}, "ωB97M-V against r²SCAN+rVV10": {"on_each_member's_sign": {"agree": 4, "disagree": 0}, "on_each_pair's_order": {"agree": 6, "disagree": 0}, "mean_difference": -0.01, "mean_absolute_difference_as_percent_of_the_mean_size": 0.5, "mean_absolute_difference_in_changes_between_members_as_percent_of_their_mean_size": 3.9}, "RPBE against r²SCAN+rVV10": {"on_each_member's_sign": {"agree": 4, "disagree": 0}, "on_each_pair's_order": {"agree": 6, "disagree": 0}, "mean_difference": -1.65, "mean_absolute_difference_as_percent_of_the_mean_size": 43.7, "mean_absolute_difference_in_changes_between_members_as_percent_of_their_mean_size": 10.3}}}, {"quantity": "the energy to take up the last ligand from another reagent, in eV", "methods_and_checks": ["A model of a step in thermal atomic layer etching. Materials and reagents are varied systematically, so this pair needn't be a known or workable etch. Each value is the energy of its equation's right side less the left, so a large positive one is a very unfavourable step. What isn't in square brackets is a gas. Each gas is the one written molecule, though some would condense or form dimers, as those of Al and Ga do strongly. Plane-wave PAW DFT, with no zero-point terms. Learned potentials proposed the structures, r²SCAN+rVV10 converged them, and any other method is a single point on those. RPBE has no dispersion term, so can put a state that dispersion binds, as it does a large adsorbed molecule, far too high. This sort missed our check against the temperatures at which chlorosilanes and TiCl₄ begin to etch fluoride powders, which tests only an order. Over 17 cases, the energy of an atom's whole removal from one flat face in r²SCAN+rVV10 put 28 of 38 like pairs (74%) in the measured order, where the mark was 75% and chance gives 50%. Those cases rest on seven slabs, and no other ligand or sort of surface was tested. With two or more ligands on the atom, one search alone can miss a far lower form. "], "members": [{"member": "1", "note": "[surface] + Si(CH₃)₃(OCH₃) → [Zr with 1 OCH₃] + SiF(CH₃)₃. It starts from a rebuilt surface, 0.85 eV below the prepared one in r²SCAN+rVV10, in which the Zr atom has already come out onto the surface, 6.4 Å from its site, and has 6 F as neighbours. An O and an F have also traded sites 8 Å from that atom, which gives 0.2 eV of that gain. With 1 OCH₃, 1 of the surface's own O has changed site. That state's energy includes this, on which the methods can differ much. With 1 OCH₃, the Zr atom has sunk back towards the slab, which undoes part of the rebuilding. The whole face can rebuild to a lower form. Its own record lists a doubt.", "r²SCAN+rVV10": -0.67, "HSE06-D3(BJ)": -0.41, "rev-vdW-DF2": -0.14, "RPBE": 1.96, "ωB97M-V": -0.65}, {"member": "2", "note": "[Zr with 1 OCH₃] + Si(CH₃)₃(OCH₃) → [Zr with 2 OCH₃] + SiF(CH₃)₃. It starts from a rebuilt surface, 0.85 eV below the prepared one in r²SCAN+rVV10, in which the Zr atom has already come out onto the surface, 6.4 Å from its site, and has 6 F as neighbours. An O and an F have also traded sites 8 Å from that atom, which gives 0.2 eV of that gain. With 1 OCH₃, 1 of the surface's own O has changed site. That state's energy includes this, on which the methods can differ much. With 1 OCH₃, the Zr atom has sunk back towards the slab, which undoes part of the rebuilding. With 2 OCH₃, 1 of the surface's own O has changed site. That state's energy includes this, on which the methods can differ much. With 2 OCH₃, the Zr atom has sunk back towards the slab, which undoes part of the rebuilding. The whole face can rebuild to a lower form. Its own record lists a doubt.", "r²SCAN+rVV10": -0.56, "HSE06-D3(BJ)": -0.59, "rev-vdW-DF2": -0.52, "RPBE": -0.11, "ωB97M-V": -0.59}, {"member": "3", "note": "[Zr with 2 OCH₃] + Si(CH₃)₃(OCH₃) → [Zr with 3 OCH₃] + SiF(CH₃)₃. It starts from a rebuilt surface, 0.85 eV below the prepared one in r²SCAN+rVV10, in which the Zr atom has already come out onto the surface, 6.4 Å from its site, and has 6 F as neighbours. An O and an F have also traded sites 8 Å from that atom, which gives 0.2 eV of that gain. With 2 OCH₃, 1 of the surface's own O has changed site. That state's energy includes this, on which the methods can differ much. With 2 OCH₃, the Zr atom has sunk back towards the slab, which undoes part of the rebuilding. With 3 OCH₃, 1 of the surface's own O has changed site. That state's energy includes this, on which the methods can differ much. With 3 OCH₃, the Zr atom has sunk back towards the slab, which undoes part of the rebuilding. The whole face can rebuild to a lower form. Its own record lists a doubt.", "r²SCAN+rVV10": -0.29, "HSE06-D3(BJ)": -0.3, "ωB97M-V": -0.34}, {"member": "4", "note": "[Zr with 3 OCH₃] + Si(CH₃)₃(OCH₃) → [Zr with 4 OCH₃] + SiF(CH₃)₃. It starts from a rebuilt surface, 0.85 eV below the prepared one in r²SCAN+rVV10, in which the Zr atom has already come out onto the surface, 6.4 Å from its site, and has 6 F as neighbours. An O and an F have also traded sites 8 Å from that atom, which gives 0.2 eV of that gain. With 3 OCH₃, 1 of the surface's own O has changed site. That state's energy includes this, on which the methods can differ much. With 3 OCH₃, the Zr atom has sunk back towards the slab, which undoes part of the rebuilding. With 4 OCH₃, 1 of the surface's own O has changed site. That state's energy includes this, on which the methods can differ much. With 4 OCH₃, the Zr atom has moved 6.5 Å from its place in the rebuilt surface. The whole face can rebuild to a lower form. Its own record lists a doubt.", "r²SCAN+rVV10": -0.13, "ωB97M-V": -0.18}]}, {"quantity": "the energy of the whole removal from this site by that reagent, in eV", "methods_and_checks": ["A model of a step in thermal atomic layer etching. Materials and reagents are varied systematically, so this pair needn't be a known or workable etch. Each value is the energy of its equation's right side less the left, so a large positive one is a very unfavourable step. What isn't in square brackets is a gas. Each gas is the one written molecule, though some would condense or form dimers, as those of Al and Ga do strongly. Plane-wave PAW DFT, with no zero-point terms. Learned potentials proposed the structures, r²SCAN+rVV10 converged them, and any other method is a single point on those. RPBE has no dispersion term, so can put a state that dispersion binds, as it does a large adsorbed molecule, far too high. This sort missed our check against the temperatures at which chlorosilanes and TiCl₄ begin to etch fluoride powders, which tests only an order. Over 17 cases, the energy of an atom's whole removal from one flat face in r²SCAN+rVV10 put 28 of 38 like pairs (74%) in the measured order, where the mark was 75% and chance gives 50%. Those cases rest on seven slabs, and no other ligand or sort of surface was tested. With two or more ligands on the atom, one search alone can miss a far lower form. "], "members": [{"member": "1", "note": "[surface] + Si(CH₃)₃(OCH₃) → [vacancy] + ZrF₃(OCH₃) + SiF(CH₃)₃. It starts from a rebuilt surface, 0.85 eV below the prepared one in r²SCAN+rVV10, in which the Zr atom has already come out onto the surface, 6.4 Å from its site, and has 6 F as neighbours. An O and an F have also traded sites 8 Å from that atom, which gives 0.2 eV of that gain. The whole face can rebuild to a lower form. Its own record lists a doubt.", "r²SCAN+rVV10": 2.49, "HSE06-D3(BJ)": 2.28, "rev-vdW-DF2": 1.94, "RPBE": 0.69, "ωB97M-V": 2.54}, {"member": "2", "note": "[surface] + 2 Si(CH₃)₃(OCH₃) → [vacancy] + ZrF₂(OCH₃)₂ + 2 SiF(CH₃)₃. It starts from a rebuilt surface, 0.85 eV below the prepared one in r²SCAN+rVV10, in which the Zr atom has already come out onto the surface, 6.4 Å from its site, and has 6 F as neighbours. An O and an F have also traded sites 8 Å from that atom, which gives 0.2 eV of that gain. The whole face can rebuild to a lower form. Its own record lists a doubt.", "r²SCAN+rVV10": 2.4, "HSE06-D3(BJ)": 2.18, "rev-vdW-DF2": 1.86, "RPBE": 0.58, "ωB97M-V": 2.46}, {"member": "3", "note": "[surface] + 3 Si(CH₃)₃(OCH₃) → [vacancy] + ZrF(OCH₃)₃ + 3 SiF(CH₃)₃. It starts from a rebuilt surface, 0.85 eV below the prepared one in r²SCAN+rVV10, in which the Zr atom has already come out onto the surface, 6.4 Å from its site, and has 6 F as neighbours. An O and an F have also traded sites 8 Å from that atom, which gives 0.2 eV of that gain. The whole face can rebuild to a lower form. Its own record lists a doubt.", "r²SCAN+rVV10": 2.38, "HSE06-D3(BJ)": 2.14, "rev-vdW-DF2": 1.85, "RPBE": 0.54, "ωB97M-V": 2.44}, {"member": "4", "note": "[surface] + 4 Si(CH₃)₃(OCH₃) → [vacancy] + Zr(OCH₃)₄ + 4 SiF(CH₃)₃. It starts from a rebuilt surface, 0.85 eV below the prepared one in r²SCAN+rVV10, in which the Zr atom has already come out onto the surface, 6.4 Å from its site, and has 6 F as neighbours. An O and an F have also traded sites 8 Å from that atom, which gives 0.2 eV of that gain. The whole face can rebuild to a lower form. Its own record lists a doubt.", "r²SCAN+rVV10": 2.41, "HSE06-D3(BJ)": 2.17, "rev-vdW-DF2": 1.9, "RPBE": 0.56, "ωB97M-V": 2.48}], "agreement": {"margin": 0.03, "all methods but RPBE": {"on_each_member's_sign": {"agree": 4, "disagree": 0}, "on_each_pair's_order": {"agree": 3, "disagree": 0, "too_close_to_tell": 3}}, "all methods": {"on_each_member's_sign": {"agree": 4, "disagree": 0}, "on_each_pair's_order": {"agree": 3, "disagree": 0, "too_close_to_tell": 3}}, "HSE06-D3(BJ) against r²SCAN+rVV10": {"on_each_member's_sign": {"agree": 4, "disagree": 0}, "on_each_pair's_order": {"agree": 3, "disagree": 0, "too_close_to_tell": 3}, "mean_difference": -0.228, "mean_absolute_difference_as_percent_of_the_mean_size": 9.4, "mean_absolute_difference_in_changes_between_members_as_percent_of_their_mean_size": 32.4}, "rev-vdW-DF2 against r²SCAN+rVV10": {"on_each_member's_sign": {"agree": 4, "disagree": 0}, "on_each_pair's_order": {"agree": 3, "disagree": 0, "too_close_to_tell": 3}, "mean_difference": -0.532, "mean_absolute_difference_as_percent_of_the_mean_size": 22.0, "mean_absolute_difference_in_changes_between_members_as_percent_of_their_mean_size": 38.2}, "ωB97M-V against r²SCAN+rVV10": {"on_each_member's_sign": {"agree": 4, "disagree": 0}, "on_each_pair's_order": {"agree": 3, "disagree": 0, "too_close_to_tell": 3}, "mean_difference": 0.06, "mean_absolute_difference_as_percent_of_the_mean_size": 2.5, "mean_absolute_difference_in_changes_between_members_as_percent_of_their_mean_size": 17.6}, "RPBE against r²SCAN+rVV10": {"on_each_member's_sign": {"agree": 4, "disagree": 0}, "on_each_pair's_order": {"agree": 3, "disagree": 0, "too_close_to_tell": 3}, "mean_difference": -1.83, "mean_absolute_difference_as_percent_of_the_mean_size": 75.5, "mean_absolute_difference_in_changes_between_members_as_percent_of_their_mean_size": 50.0}}}]}